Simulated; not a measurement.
{"formula": "AuSeO4", "space_group": "P-1", "property": "lattice thermal conductivity", "of": {"temperature_K": 300}, "method": {"name": "the phonons' Boltzmann equation with three-phonon, four-phonon and isotope scattering, and wave-like tunnelling between branches, on forces from r²SCAN+rVV10", "program": "The DFT code, and phono3py 4.13, with our own scripts for the force constants, the four-phonon rates and the isotopes' scattering", "known_error": "In our test of r²SCAN+rVV10 near 300 K on 14 crystals of layers or chains, and none of molecules, it was typically a factor of 1.4 from the measured value, and mostly too high. Our first tests had four-phonon rates from the quartic constants alone. With this record's method, on r²SCAN's or r²SCAN+rVV10's forces from the DFT code, 68 crystals' conductivities near 300 K lay a median of 12% above their measured values, and missed them by a factor of 1.3 on average. Most of those have no molecular ion."}, "notes": ["The crystal is taken as perfectly ordered, and any mixing of its elements on one kind of site, as in a solid solution, would usually lower the conductivity, and greatly if their masses differ widely.", "The conductivity is a mean over directions, for the perfect lattice as it is at 0 K, whether or not that survives to this temperature.", "The force constants were fitted to the forces in 142 randomly displaced supercells, with Born charges found by perturbation theory with r²SCAN.", "Across weak bonds the value is the least sure: in three layered crystals, other random supercells moved it by 11 to 24%, and the ratio of the best direction to the worst by up to 37%.", "The strongest bonds set the cubic forces' share, which says little of a loosely held atom.", "The carriers' medians are weighted by the heat that each mode carries, and that of the free path needn't be the product of the other two. These medians follow whichever modes still carry the heat, so more scattering can raise them.", "The carriers' speed along a direction is only its part that way, and the figures that name no direction are of the mean.", "Branches are counted from the lowest at each wavevector.", "The phonons' mesh has 693 wavevectors, and a listed mode's share of the heat is that of all its equivalent wavevectors together. The modes nearest Γ also stand for the longer waves that the mesh misses, so their shares, and those of the lowest frequencies, depend on the mesh.", "Tunnelling between branches is in the conductivity, and is left out of the shares of the heat and of the medians.", "An element's sites are numbered in the order in which the structure lists them.", "Wavevectors q are in the reciprocal axes of the conventional cell.", "The values leave out spin–orbit coupling."], "caution": "Some of these results are doubtful; see the notes after them.", "structure": {"cell": {"a": 4.874, "b": 5.095, "c": 8.093, "alpha": 91.05, "beta": 99.63, "gamma": 111.78}, "sites": [["Au", "1a", 0, 0, 0], ["Au", "1g", 0, 0.5, 0.5], ["Se", "2i", 0.4284, 0.047, 0.7422], ["O", "2i", 0.2059, 0.7073, 0.7356], ["O", "2i", 0.2014, 0.9048, 0.2142], ["O", "2i", 0.3829, 0.2122, 0.5798], ["O", "2i", 0.3863, 0.2019, 0.9202]], "relaxed_in": "r²SCAN+rVV10", "starting_structure": "a calculated one from the Alexandria database"}, "values": {"conductivity_W_per_m_K": 2.0, "conductivity_by_axis_W_per_m_K": {"a": 2.6, "b": 0.99, "c": 1.9}, "principal_conductivities_W_per_m_K": [0.73, 1.8, 3.3], "isotopically_pure_conductivity_W_per_m_K": 2.0, "conductivity_in_100_nm_grains_W_per_m_K": 1.7, "conductivity_by_axis_within_one_100_nm_grain_W_per_m_K": {"a": 2.3, "b": 0.82, "c": 1.7}, "frequency_below_which_heat_is_carried_in_100_nm_grains_cm-1": {"50%": 46, "90%": 181}, "percent_of_heat_by_the_lowest_three_branches_in_100_nm_grains": 54, "lattice_thermal_diffusivity_mm2_per_s": 0.97, "isochoric_heat_capacity_MJ_per_m3_K": 2.03, "heat_carriers": {"median_free_path_nm": 7.9, "median_speed_km_per_s": 1.6, "median_lifetime_ps": 5.5, "percent_of_heat_capacity_that_carries_half_the_heat": 3.4}, "heat_carriers_along_the_best_direction": {"median_speed_km_per_s": 1.5, "median_lifetime_ps": 4.5, "percent_of_heat_capacity_that_carries_half_the_heat": 2.8}, "heat_carriers_along_the_worst_direction": {"median_speed_km_per_s": 0.91, "median_lifetime_ps": 8.1, "percent_of_heat_capacity_that_carries_half_the_heat": 0.78}, "frequency_below_which_heat_is_carried_cm-1": {"50%": 41, "90%": 160}, "percent_of_heat_by_frequency_cm-1": {"0 to 25": 28, "25 to 50": 31, "50 to 75": 14, "75 to 100": 8, "100 to 125": 4, "125 to 150": 4, "150 to 175": 2, "175 to 200": 2, "200 to 225": 2, "225 to 250": 1, "over 250": 5}, "percent_of_heat_by_branch": {"1": 18, "2": 20, "3": 21, "4": 5, "5": 6, "6": 6, "7 to 36": 23}, "modes_that_carry_the_most_heat": [{"branch": 3, "at": "q = (1/11, 0, 0)", "equivalent_wavevectors": 2, "frequency_cm-1": 23, "speed_km_per_s": 3.5, "lifetime_ps": 26, "percent_of_heat": 2.0}, {"branch": 3, "at": "q = (0, 1/9, 0)", "equivalent_wavevectors": 2, "frequency_cm-1": 19, "speed_km_per_s": 2.8, "lifetime_ps": 29, "percent_of_heat": 1.7}, {"branch": 3, "at": "q = (0, 0, 1/7)", "equivalent_wavevectors": 2, "frequency_cm-1": 18, "speed_km_per_s": 3.1, "lifetime_ps": 29, "percent_of_heat": 1.7}, {"branch": 1, "at": "q = (1/11, −1/9, 0)", "equivalent_wavevectors": 2, "frequency_cm-1": 10, "speed_km_per_s": 2.4, "lifetime_ps": 29, "percent_of_heat": 1.2}, {"branch": 3, "at": "q = (1/11, −1/9, 0)", "equivalent_wavevectors": 2, "frequency_cm-1": 24, "speed_km_per_s": 3.3, "lifetime_ps": 13, "percent_of_heat": 1.1}, {"branch": 3, "at": "q = (1/11, 0, −1/7)", "equivalent_wavevectors": 2, "frequency_cm-1": 25, "speed_km_per_s": 3.0, "lifetime_ps": 17, "percent_of_heat": 0.9}, {"branch": 2, "at": "q = (1/11, −1/9, 0)", "equivalent_wavevectors": 2, "frequency_cm-1": 12, "speed_km_per_s": 1.6, "lifetime_ps": 45, "percent_of_heat": 0.9}, {"branch": 2, "at": "q = (1/11, 0, 0)", "equivalent_wavevectors": 2, "frequency_cm-1": 14, "speed_km_per_s": 2.1, "lifetime_ps": 29, "percent_of_heat": 0.8}], "heat_capacity_weighted_anharmonic_linewidth_percent_of_frequency": 2.4, "cubic_forces_at_classical_thermal_displacements_percent_of_harmonic": 17, "four_phonon_percent_of_heat_carrying_phonons_scattering": 13, "tunnelling_percent_of_conductivity": 10}, "ground_state": {"method": "r²SCAN+rVV10", "program": "dft", "energy_above_hull_meV_per_atom": 110, "magnetic_order": "none"}, "notes_on_the_results": {"notes": ["The isotopes' scattering is by Tamura's formula, with each atom's density of modes from our own sum over 27,777 wavevectors, in place of phono3py's widths.", "The four-phonon rates are our own sum of the golden rule. Beside the quartic constants, their amplitude has the cubic ones in second order, which cancel much of the quartic term where stiff bonds swing.", "Resonances, which the three-phonon rates already count, are subtracted from the four-phonon ones, and a rate that then falls below zero is set to zero.", "The direction of the lowest principal value lies 28° from the normal to a and c.", "The conductivity would be 15% higher without four-phonon scattering, and 3% lower in the relaxation-time approximation.", "Our own correction for the longest sound waves, which phono3py's mesh samples poorly, gives 8% of the conductivity.", "The grains' walls are taken to scatter every phonon. The conductivity in grains includes 0.19 W/(m K) of tunnelling, which was calculated again with the walls' scattering added to the modes' widths. The values by axis within one grain include tunnelling.", "Tunnelling isn't calculated again for the mean values without four-phonon scattering and with one isotope of each element, but is held at 0.19 W/(m K).", "By the fitted force constants, the lowest optical mode at Γ is 49 cm⁻¹, with 77% of its kinetic energy on Au (48% on Au2 and 29% on Au1) and 20% on O; and the lowest mode of the waves that double the cell, at q = (0, 0, 1/2), is 19 cm⁻¹, with 49% of its kinetic energy on Au (49% on Au2), 26% on Se and 25% on O (12% on O3). Under 40 cm⁻¹ the fit can be off by tens of cm⁻¹, and can hide a weak instability. A mode can be low because its atoms are heavy, so these shares needn't show which atom is held most loosely.", "The fitted force constants give no imaginary phonon.", "Its harmonic spectrum, by frozen waves, leaves it unsettled whether any mode is imaginary.", "The remaining notes are on the crystal's structure and ground state.", "In r²SCAN+rVV10, a gap as narrow as this crystal's is often half the real one, or less."]}, "run_times": {"this_property": ["Drawing of randomly displaced supercells: 1 s on 4 vCPUs (AMD EPYC).", "r²SCAN+rVV10 single point, 146 runs: from 8 s (36 atoms, 3×3×3 k-mesh) to 1.8 min (60 atoms, 30 k-points) on 16 vCPUs, summing to 71 min.", "r²SCAN DFPT permittivity and Born charges with their ground state (12 atoms, 224 k-points, further k-points of its own for the field's response): 2.6 min on 16 vCPUs (Intel Xeon).", "phono3py and our own script, phonon Boltzmann transport with three-phonon scattering and randomly sampled four-phonon processes, after a fit of force constants to given forces (12 atoms, 693 three-phonon q-points): 14 min on 16 vCPUs (AMD EPYC).", "Together these used 23 vCPU-hours."]}}